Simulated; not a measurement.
{"formula": "BaPtRhO6", "space_group": "P312", "property": "electronic permittivity and Born charges", "method": {"name": "HSE06 perturbation theory, with the ions held, on the structure from r²SCAN, in its magnetic order", "program": "dft", "known_error": "In our tests of HSE06 on 15 magnetic insulators, beside four in which it gave no value or didn't finish, the electronic permittivity was typically 6% from the measured one, and no crystal's mean error was much over 10%, except in two compounds of Eu, whose values were 20 and 51% too high, but no tested crystal had a moment on a 4d or 5d metal."}, "notes": ["The indices and the reflectance, at normal incidence, hold well below the gap and above the vibrations, and the polarisability is by Clausius and Mossotti's relation. A single permittivity is a mean over directions, and the single index and the reflectance follow from the mean electronic permittivity. The principal indices are listed lowest first, and the birefringence is their spread.", "Tensors have x along a and y in the plane of a and b, and a Born tensor is that of the atom at its site's listed position, with a row for each direction of the field.", "The structure's stability wasn't tested in HSE06.", "The remaining notes are on the crystal's structure and ground state.", "The ground state's two gaps alone don't show whether spin–orbit coupling has inverted the bands.", "The magnetic orders were compared without spin–orbit coupling, which is strong on Rh, and can change which is lowest.", "r²SCAN can choose the wrong magnetic order, or give one to a crystal that really has none."], "caution": "Some of these results are doubtful; see the notes after them.", "structure": {"cell": {"a": 5.234, "c": 5.748}, "sites": [["Ba", "1a", 0, 0, 0], ["Pt", "1d", "1/3", "2/3", 0.5], ["Rh", "1f", "2/3", "1/3", 0.5], ["O", "6l", 0.3768, 0.004, 0.3139]], "relaxed_in": "r²SCAN", "starting_structure": "a calculated one from the Alexandria database"}, "values": {"electronic_permittivity": 15.1, "refractive_index": 3.89, "principal_refractive_indices": [2.315, 4.476, 4.476], "birefringence": 2.161, "reflectance_below_the_gap": 0.349, "electronic_polarisability_Å3_per_formula_unit": 26.9, "electronic_permittivity_tensor": [[20.0, 0, 0], [0, 20.0, 0], [0, 0, 5.36]], "born_charges_e": [{"site": "Ba", "mean": 3.0, "tensor": [[1.41, 0, 0], [0, 1.41, 0], [0, 0, 6.16]]}, {"site": "Pt", "mean": 3.81, "tensor": [[4.48, 0, 0], [0, 4.48, 0], [0, 0, 2.47]]}, {"site": "Rh", "mean": 6.31, "tensor": [[7.65, 0, 0], [0, 7.65, 0], [0, 0, 3.63]]}, {"site": "O", "mean": -2.19, "tensor": [[-0.42, 2.33, 1.18], [-0.82, -4.09, -2.49], [-0.52, -0.4, -2.04]]}]}, "ground_state": {"method": "r²SCAN", "program": "dft", "energy_above_hull_meV_per_atom": 53, "magnetic_order": "antiferromagnetic", "kind_of_order_is_decided_in_this_method": false}, "notes_on_the_results": {"notes": ["Where the gap without exact exchange is narrow or closed, as it is here, HSE06's electronic permittivity can be far off.", "Spin–orbit coupling may invert the bands, and these values, which leave it out, could then be far off.", "The remaining notes are on the crystal's structure and ground state.", "The magnetic order is undecided, since the lowest states are too close to rank with confidence.", "The Rh ions lie on a symmetry axis and, by a rough count from the net moment, may have their d level partly filled, and no run started from a Jahn–Teller distortion that alternates from ion to ion. So r²SCAN could have missed a gap that needs such a distortion, or an order of the orbitals or charges.", "Without a U, the gap in r²SCAN of a compound with moments on an open d shell can be several times too narrow."]}, "run_times": {"this_property": ["HSE06 single point (18 atoms, 48 k-points, spin-polarised): 49 s on 16 vCPUs (AMD EPYC).", "HSE06 DFPT permittivity and Born charges with their ground state (18 atoms, 48 k-points, further k-points of its own for the field's response, spin-polarised): 6.5 min on 32 vCPUs (AMD EPYC).", "Together these used 3.7 vCPU-hours."]}}